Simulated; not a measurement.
{"formula": "Sr", "space_group": "Fm-3m", "property": "the elastic constants, and the bulk, shear and Young's moduli", "method": {"name": "small strains, starting from the crystal as relaxed in LDA", "program": "our DFT code", "run_in": "LDA", "as_run": ["Our DFT code strained the relaxed crystal, in LDA."], "in_general": "The cell is strained slightly along each independent direction, its atoms are relaxed, and the elastic constants are read from the stresses, in the ground state's own method and magnetic order. The moduli are Hill's means for a dense polycrystal at 0 K. They say how a perfect crystal gives at first, and nothing of when it yields or breaks. Our DFT code, VASP or ABINIT gives the forces and stresses, and our own scripts fit the constants to them. Outside our DFT code they also relax the atoms, and they correct VASP's stress for its cutoff."}, "notes": ["Our DFT code strained the relaxed crystal, in LDA."], "caution": "Some of these results are doubtful; see the notes after them.", "structure": {"cell": {"a": 5.791}, "sites": [["Sr", "4a", 0, 0, 0]], "relaxed_in": "LDA", "starting_structure": "a measured one from the Crystallography Open Database"}, "values": {"bulk_modulus_in_GPa": 14, "shear_modulus_in_GPa": 8, "Young's_modulus_in_GPa": 21}, "notes_on_the_results": {"notes": ["Elastic constants in GPa (atoms relaxed under strains of about 2%): C₁₁ = 17.5, C₁₂ = 12.6, C₄₄ = 17.0.", "A polycrystal, by Hill's mean: bulk modulus 14.2 GPa, shear modulus 8.1 GPa, Young's modulus 20.5 GPa, Poisson's ratio 0.26. The crystal is so anisotropic that the mean is only a rough guide, since Reuss's and Voigt's bounds put the shear modulus between 5.1 and 11.2 GPa."]}, "run_times": {"this_calculation": ["Our DFT code, LDA relaxation in a fixed cell for the elastic constants, 2 runs (1 atom, 20×20×20 k-mesh, 1 step): 5 to 13 s each on 4 vCPUs."]}}